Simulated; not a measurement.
{"formula": "CdZnSe2", "space_group": "P3m1", "property": "point defect", "of": {"defect": "interstitial H"}, "method": {"name": "HSE06 supercell at one k-point, with the atoms held where r²SCAN+rVV10 left them after a search in PBEsol, and corrected for its size", "program": "VASP 6.6.1, with our DFT code for the band gap and the permittivities, and pydefect 0.10.1 for the correction", "known_error": "Hydrogen's levels were 0.09 eV from measured ones on average in eight semiconductors."}, "notes": ["Charges from +1 to −1 were calculated, in a supercell of 48 atoms whose images lie 10.7 Å apart. There, at one mean-value k-point, away from Γ, VASP relaxed twelve defect structures with PBEsol, and then, with r²SCAN+rVV10, the best at each charge that the defect held. A relaxation stops, often at its first step in the second functional, once it is predicted to gain under 4 meV more in the first or 8 meV in the second, and that gain is counted. One that runs out of steps may have up to 50 meV left. The size correction (after Kumagai and Oba) uses a static permittivity of 9.5 to 9.7 by axis.", "Only its likeliest places were calculated, so a lower one may have been missed. Only the nearest neighbours are listed, so longer bonds may be left out.", "The remaining notes are on the crystal's structure and ground state.", "The gap in r²SCAN+rVV10 is typically 20 to 30% too narrow, by our tests."], "values": {"host_band_gap_eV": 1.76, "stable_charges": [1, -1], "transition_levels": [{"charges": "+1/-1", "above_valence_band_eV": 1.58, "below_conduction_band_eV": 0.18}]}, "structure": {"cell": {"a": 4.13, "c": 6.857}, "sites": [["Cd", "1a", 0, 0, 0], ["Zn", "1b", "1/3", "2/3", 0.492], ["Se", "1a", 0, 0, 0.3836], ["Se", "1b", "1/3", "2/3", 0.8476]], "relaxed_in": "r²SCAN+rVV10", "starting_structure": "a calculated one from the Open Quantum Materials Database"}, "ground_state": {"method": "r²SCAN+rVV10", "program": "our DFT code", "energy_above_hull_meV_per_atom": 29, "magnetic_order": "none"}, "notes_on_the_results": {"notes": ["VASP then ran HSE06 on four of the defect's structures and on the perfect cell, with the atoms held. Those are the states that were stable in r²SCAN or might become so, and the hybrid hasn't tested any other charge. The valence-band top is the perfect cell's highest level, moved by r²SCAN's step from its k-point to the true top, and the gap of 1.8 eV is HSE06's by our DFT code.", "As the Fermi level rises through the gap, the defect's charge goes from +1 to −1. (+1/−1) lies 1.58 eV above the valence-band top and 0.18 eV below the conduction-band bottom. It takes more than one electron at once (negative U), and there the charge 0 lies 0.16 eV higher by a hydrogen-like estimate.", "Counting from the valence-band top, the study from r²SCAN+rVV10's energies, in the same gap, has (+1/−1) at 1.39 eV.", "At a charge of +1, it has 1 Se at 1.45 Å, and one Zn atom has moved 0.8 Å away from it. At a charge of −1, it has 2 Zn at 1.63 to 1.76 Å, and one Zn atom has moved 0.9 Å towards it.", "The remaining notes are on the crystal's structure and ground state.", "Another structure of this formula, one built by analogy in space group I-42d, lies 25 meV per atom below the crystal."]}, "run_times": {"this_property": ["Our DFT code, r²SCAN single point, 2 runs (4 atoms): 5 s (144 k-points) and 8 s (450 k-points) on 4 vCPUs (AMD EPYC).", "Our DFT code, r²SCAN single point with band energies, 2 runs (4 atoms, 144 k-points): 7 s (bands at 4 k-points) and 10 s (bands at 82 k-points) on 4 vCPUs (AMD EPYC).", "Our DFT code, HSE06 single point (4 atoms, 196 k-points): 22 s on 16 vCPUs (Intel Xeon).", "Our DFT code, r²SCAN single point with band energies (4 atoms, 240 k-points, bands at 4 k-points): 9 s on 4 vCPUs (Intel Xeon).", "Our DFT code, r²SCAN DFPT Γ-point phonons, permittivity and Born charges with their ground state (4 atoms, 288 k-points, 648-point k-mesh for the density and further k-points of its own for the field's response): 41 s on 16 vCPUs (Intel Xeon).", "pydefect, finite-size charge corrections, 17 runs: 2 to 3 s each on 4 vCPUs, summing to 39 s.", "Its runs, timed or not, include those on the perfect crystal, and the semilocal search for the defect's structures."]}}